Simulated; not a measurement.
{"formula": "Ca3WO6", "space_group": "C2/m", "property": "elastic stiffness", "method": {"name": "r²SCAN, from the stresses under strains of about 1% with the atoms relaxed, at 0 K", "program": "dft", "known_error": "In our tests of r²SCAN on semiconductors and insulators without moments, the bulk modulus was typically 6% from the measured one (167 crystals), and the shear modulus 4%, mostly too high (57)."}, "notes": ["The constants are the independent ones, in Voigt's notation, with x along a and y in the plane of a and b.", "The first three moduli are a polycrystal's, as Hill's means of Reuss's and Voigt's bounds, and they give the sound speeds and the Debye temperature. The hydrostatic bulk modulus is a single crystal's, in the limit of zero pressure. The minimum conductivity is Cahill's estimate of what vibrations alone would carry in the same solid fully disordered, at high temperature, and isn't the crystal's.", "An elastically stable crystal can still have unstable vibrations.", "The values leave out spin–orbit coupling.", "The remaining notes are on the crystal's structure and ground state.", "In a wide-gap oxide of Ti, V, Nb, Ta, Mo or W, the gap in r²SCAN is typically 0 to 15% below the measured edge of absorption, by our tests."], "caution": "The crystal's structure or ground state is in some doubt; see the notes after the results.", "values": {"bulk_modulus_GPa": 130, "shear_modulus_GPa": 57.7, "young_modulus_GPa": 151, "poisson_ratio": 0.31, "elastically_stable": true, "elastic_constants_GPa": {"C11": 235, "C12": 52.8, "C13": 89.6, "C22": 219, "C23": 107, "C33": 234, "C44": 88.6, "C55": 64.8, "C66": 24.3, "C15": -1.8, "C25": -11.0, "C35": -29.4, "C46": -2.4}, "density_g_per_cm3": 5.08, "hydrostatic_bulk_modulus_GPa": 128, "bulk_modulus_bounds_GPa": [128, 132], "shear_modulus_bounds_GPa": [50.6, 64.7], "universal_anisotropy_index": 1.4, "bulk_over_shear_modulus": 2.25, "young_moduli_along_x_y_z_GPa": [198, 169, 154], "linear_compressibilities_along_x_y_z_per_TPa": [2.83, 2.98, 2.01], "longitudinal_sound_speed_km_per_s": 6.38, "transverse_sound_speed_km_per_s": 3.37, "mean_sound_speed_km_per_s": 3.77, "debye_temperature_K": 476, "minimum_lattice_thermal_conductivity_W_per_m_K": 1.3}, "structure": {"cell": {"a": 9.716, "b": 5.713, "c": 5.663, "beta": 123.69}, "sites": [["Ca", "2a", 0, 0, 0], ["Ca", "4i", 0.2467, 0, 0.7169], ["W", "2d", 0, 0.5, 0.5], ["O", "4i", 0.2813, 0, 0.1568], ["O", "8j", 0.0703, 0.2652, 0.3455]], "relaxed_in": "r²SCAN", "starting_structure": "a calculated one from the Alexandria database"}, "ground_state": {"method": "r²SCAN", "program": "dft", "energy_above_hull_meV_per_atom": 44, "magnetic_order": "none"}, "notes_on_the_results": {"notes": ["The remaining notes are on the crystal's structure and ground state.", "The crystal lies 44 meV per atom above another structure of this formula, one from the Materials Project in space group R-3.", "Another structure of this formula, a measured one (COD 1563081) in space group P2_1/c, lies 35 meV per atom below the crystal."]}, "run_times": {"this_property": ["r²SCAN relaxation in a fixed cell for the elastic constants, 9 runs (10 atoms, 5×5×5 k-mesh): from 7 s to 10 s (both of those: 4 steps) on 16 vCPUs (AMD EPYC), summing to 79 s."]}}